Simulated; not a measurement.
{"formula": "Ca2In2S5", "space_group": "P-3m1", "property": "band gap", "method": {"name": "HSE06, without phonons or spin–orbit coupling, but for the values that name the coupling", "program": "dft", "known_error": "In our tests on 150 semiconductors to which it gave 1 to 4 eV, HSE06 missed the measured gap by 0.3 eV on average, and was up to about 1 eV too narrow in ionic ones."}, "structure": {"cell": {"a": 4.014, "c": 16.074}, "sites": [["Ca", "2d", "1/3", "2/3", 0.1024], ["In", "2d", "1/3", "2/3", 0.6567], ["S", "1a", 0, 0, 0], ["S", "2d", "1/3", "2/3", 0.4081], ["S", "2d", "1/3", "2/3", 0.8041]], "relaxed_in": "r²SCAN+rVV10", "starting_structure": "a calculated one, made by putting other elements into a structure from the Materials Project or the Crystallography Open Database and relaxing it with the learned potential PET-OMat"}, "values": {"band_gap_eV": 1.67, "gap_type": "direct", "valence_top_at": "Γ", "conduction_bottom_at": "Γ", "least_direct_gap_eV": 1.67, "band_gap_with_spin_orbit_eV": 1.64}, "ground_state": {"method": "r²SCAN+rVV10", "program": "dft", "energy_above_hull_meV_per_atom": 40, "band_gap_eV": 1.11, "magnetic_order": "none"}, "notes_on_the_results": {"notes": ["The gap with spin–orbit coupling is HSE06's, less the 0.03 eV that the coupling takes from the gap in r²SCAN on this structure."]}, "run_times": {"this_property": ["HSE06 single point (9 atoms, 98 k-points): 9 s on 16 vCPUs (AMD EPYC 9R45).", "r²SCAN single point, 2 runs (9 atoms): 8 s (72 k-points) and 8 s (225 k-points) on 4 vCPUs (AMD EPYC).", "r²SCAN single point with band energies, 2 runs (9 atoms, 72 k-points): 7 s (bands at 4 k-points) and 17 s (bands at 59 k-points) on 4 vCPUs (AMD EPYC).", "r²SCAN+SOC single point with band energies (9 atoms, 72 k-points, with a search for the band edges over many further k-points): 9 s on 16 vCPUs (AMD EPYC).", "Together these used 7.5 vCPU-minutes.", "Of these, the runs added for a study of the band edges with spin–orbit coupling (methods run: r²SCAN, r²SCAN+SOC) used 5.1 vCPU-minutes.", "A calculation may also rest on runs that weren't added for it."]}}